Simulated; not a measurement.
{"formula": "Mg2Ti3O8", "space_group": "P6_3mc", "property": "band gap", "method": {"name": "HSE06, without phonons or spin–orbit coupling, but for the values that name the coupling", "program": "dft"}, "notes": ["HSE06's band edges were sought on its k-mesh, at points where the ground state's bands lie at or near their edges, and where its own levels pointed to a narrower gap. So a place that symmetry doesn't fix is usually taken from those bands, and is only rough.", "Coordinates of k are in the reciprocal axes of the conventional cell."], "caution": "The crystal's structure or ground state is in some doubt; see the notes after the results.", "structure": {"cell": {"a": 5.915, "c": 9.341}, "sites": [["Mg", "2b", "1/3", "2/3", 0], ["Mg", "2b", "1/3", "2/3", 0.3931], ["Ti", "6c", 0.1628, 0.8372, 0.6726], ["O", "2a", 0, 0, 0.0649], ["O", "2b", "1/3", "2/3", 0.7856], ["O", "6c", 0.1634, 0.8366, 0.2713], ["O", "6c", 0.4811, 0.5189, 0.5503]], "relaxed_in": "r²SCAN", "starting_structure": "a calculated one from the Materials Project"}, "values": {"band_gap_eV": 4.39, "gap_type": "indirect", "valence_top_at": "near k = (0.21, 0.17, 0)", "conduction_bottom_at": "Γ", "least_direct_gap_eV": 4.51, "least_direct_gap_at": "Γ", "band_gap_with_spin_orbit_eV": 4.39}, "ground_state": {"method": "r²SCAN", "program": "dft", "energy_above_hull_meV_per_atom": 48, "band_gap_eV": 3.17, "magnetic_order": "none"}, "notes_on_the_results": {"notes": ["Spin–orbit coupling doesn't change the gap in r²SCAN on this structure, and so is taken not to change HSE06's.", "The remaining notes are on the crystal's structure and ground state.", "Learned potentials relaxed some other structures of this formula and put them higher, and DFT didn't calculate them, so one may still be lower."], "on_the_method": {"known_error": "In our tests on 35 oxides of early transition metals to which it gave over 4 eV, HSE06's gap was always wider than the measured one, mostly an edge of absorption, by 1.0 eV on average."}}, "run_times": {"this_property": ["HSE06 single point with band energies (26 atoms, 32 k-points, bands at 1 k-point): 30 s on 16 vCPUs (AMD EPYC).", "r²SCAN+SOC single point with band energies (26 atoms, 48 k-points, with a search for the band edges over many further k-points): 45 s on 16 vCPUs (AMD EPYC).", "Together these used 20 vCPU-minutes.", "Of these, the runs added for a study of the band edges with spin–orbit coupling (methods run: r²SCAN+SOC) used 12 vCPU-minutes.", "A calculation may also rest on runs that weren't added for it."]}}